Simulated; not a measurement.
{"formula": "La6Bi2SbTe3", "space_group": "C2/m", "property": "electric field gradients and quadrupole couplings", "method": {"name": "r²SCAN+rVV10", "program": "dft", "known_error": "In our tests on 74 crystals, 83 quadrupole couplings of various elements lay typically 10% from the measured ones, and within 25% four times in five, though small ones can be far off."}, "notes": ["The gradients are for atoms at rest. Vzz is the tensor's principal value of largest size. A coupling is the size of eQVzz/h, for the isotope's tabulated quadrupole moment Q (Stone, IAEA, INDC(NDS)-0833, 2021, and for Bi arXiv:2503.19488). A site's number counts its element's sites in the structure's order. The gradients are calculated with harder PAW data than usual, which can change the gradients at elements other than Bi by about a tenth.", "Spin–orbit coupling is left out, which can move the gradients at and beside Bi, Sb and Te. In our tests it moved some heavy elements' by next to nothing, and Bi's in Bi₂Se₃ by over half."], "caution": "Some of these results are doubtful; see the notes after them.", "values": {"sites": {"La1": {"Vzz_1e21_V_per_m2": null}, "La2": {"Vzz_1e21_V_per_m2": null}, "La3": {"Vzz_1e21_V_per_m2": null}, "Bi": {"Vzz_1e21_V_per_m2": 3.47, "asymmetry": 0.09, "Vzz_axis": "at 54° to its shortest bond (to La)", "isotope": "209Bi", "quadrupole_coupling_size_MHz": 35.4, "highest_NQR_line_MHz": 5.89}, "Sb": {"Vzz_1e21_V_per_m2": 1.58, "asymmetry": 0.29, "isotope": "121Sb", "quadrupole_coupling_size_MHz": 20.8, "highest_NQR_line_MHz": 6.14}, "Te1": {"Vzz_1e21_V_per_m2": -2.35, "asymmetry": 0.28}, "Te2": {"Vzz_1e21_V_per_m2": -1.97, "asymmetry": 0.09}}}, "structure": {"cell": {"a": 20.107, "b": 4.627, "c": 9.22, "beta": 103.03}, "sites": [["La", "4i", 0.1641, 0, 0.083], ["La", "4i", 0.1669, 0, 0.5825], ["La", "4i", 0.4999, 0, 0.2436], ["Bi", "4i", 0.3334, 0, 0.6664], ["Sb", "2a", 0, 0, 0], ["Te", "2c", 0, 0, 0.5], ["Te", "4i", 0.3324, 0, 0.1663]], "relaxed_in": "r²SCAN+rVV10", "starting_structure": "a calculated one from the Alexandria database"}, "ground_state": {"method": "r²SCAN+rVV10", "program": "dft", "energy_above_hull_meV_per_atom": 2, "magnetic_order": "none"}, "notes_on_the_results": {"notes": ["In 10²¹ V/m², Vzz comes out as −0.61 (asymmetry 0.49) at La1, +0.18 (asymmetry 0.53) at La2 and +0.35 (asymmetry 0.78) at La3. That isn't given as a value, since it changes much with the k-points.", "At Bi, a coarser mesh of k-points changes the gradient by 17%.", "By Löwdin's projections, Bi's p orbital along the axis of Vzz holds 1.29 electrons, and the two across it 1.28 each on average. These counts move charge from anions to cations, so they compare only between sites with like neighbours, and to about 0.03 electron. In our tests an imbalance of under 0.2 electron followed the gradient poorly.", "At Sb, Te1 and Te2, a coarser mesh of k-points may change the gradient by up to a quarter, or by 0.04 × 10²¹ V/m² where it is small."]}, "run_times": {"this_property": ["r²SCAN+rVV10 single point with electric field gradients, 2 runs (12 atoms, 800 eV cutoff): 61 s (240 k-points) and 1.9 min (540 k-points) on 16 vCPUs (AMD EPYC).", "r²SCAN+rVV10 single point (12 atoms, 240 k-points): 25 s on 16 vCPUs (AMD EPYC).", "Together these used 53 vCPU-minutes."]}}